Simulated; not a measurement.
{"formula": "Rb4CrS4", "space_group": "P4_2/nmc", "property": "band gap", "method": {"name": "HSE06, without phonons or spin–orbit coupling", "program": "dft", "known_error": "In our tests on 44 magnetic insulators of 3d metals, HSE06 missed the measured gap, mostly an edge of absorption, by 0.7 eV on average, and was usually too wide."}, "notes": ["The least direct gap is taken within one spin.", "HSE06 can open a false gap in a magnetic chalcogenide, pnictide or intermetallic compound of V, Cr, Fe, Co or Ni that is really a metal, or make a real gap far too wide: in one of our tests three times the measured one.", "The remaining notes are on the crystal's structure and ground state.", "r²SCAN+rVV10 can choose the wrong magnetic order, or give one to a crystal that really has none."], "caution": "The crystal's structure or ground state is in some doubt; see the notes after the results.", "structure": {"origin_choice": 2, "cell": {"a": 9.049, "c": 6.933}, "sites": [["Rb", "8g", 0.25, 0.0292, 0.6021], ["Cr", "2a", 0.75, 0.25, 0.75], ["S", "8g", 0.25, 0.5479, 0.0744]], "relaxed_in": "r²SCAN+rVV10", "starting_structure": "a calculated one from the Alexandria database"}, "values": {"band_gap_eV": 2.31, "gap_type": "indirect", "valence_top_at": "Γ", "conduction_bottom_at": "R", "least_direct_gap_eV": 2.45, "least_direct_gap_at": "Γ"}, "ground_state": {"method": "r²SCAN+rVV10", "program": "dft", "energy_above_hull_meV_per_atom": 16, "band_gap_eV": 1.18, "magnetic_order": "ferromagnetic", "kind_of_order_is_decided_in_this_method": false}, "notes_on_the_results": {"notes": ["Both edges belong to the majority spin.", "The remaining notes are on the crystal's structure and ground state.", "The crystal lies 16 meV per atom above another structure of this formula, one built by analogy with a form of Rb₄SnS₄, in space group P-43n.", "The magnetic order is undecided, since the lowest states are too close to rank with confidence.", "The gap depends on the order: in r²SCAN+rVV10 and on the same k-points, another state, with opposed spins and no net moment, has a gap that is 0.16 eV wider."]}, "run_times": {"this_property": ["HSE06 single point with band energies (18 atoms, 3×3×3 k-mesh, bands at 6 k-points, spin-polarised): 39 s on 16 vCPUs (AMD EPYC)."]}}